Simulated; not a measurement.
{"formula": "Rh2ZnGa", "space_group": "Fm-3m", "property": "relaxed structure and formation energy", "method": {"name": "r²SCAN", "program": "dft", "known_error": "On alloys and other crystals with few anions or none in our tests, it missed measured formation enthalpies by 0.05 eV per atom and volumes by 1.5% on average. Its competing phases and elements may have used one too. Put on one zero, their energies agreed within 0.13 meV per atom in nine of ten, but about one magnetic run in fifty ended in another state."}, "notes": ["A learned potential took the relaxation's first steps, and DFT finished it. No distortion of lower symmetry was looked for, except any that an order of spins or orbitals brings, so the crystal may be unstable against one.", "The hull is built from a list of measured and predicted phases of these elements, in the same method. Most of those were relaxed by a learned potential and then loosely by DFT, which in a few left the potential's cell as it was.", "In our tests the cohesive energies of 22 transition metals missed by 0.4 eV per atom on average, and a compound carries its elements' errors in proportion.", "The states at the Fermi level are averaged over about 0.1 eV.", "The formation energy is relative to fcc Rh, hcp Zn and α-Ga.", "Our list of phases has no other structure of this formula, so none was compared.", "The relaxed crystal is itself among the listed phases, one from the Materials Project."], "values": {"formation_energy_eV_per_atom": -0.676, "energy_above_hull_meV_per_atom": 0, "cohesive_energy_eV_per_atom": 4.47, "band_gap_eV": 0.0, "states_at_fermi_level_per_eV_per_atom": 0.27, "unenhanced_sommerfeld_coefficient_mJ_per_K2_per_mol_of_atoms": 0.63, "density_g_per_cm3": 10.61, "volume_Å3_per_atom": 13.33, "magnetic_order": "none", "dimensions_of_bonding": 3, "is_polar": false, "nearest_neighbours_Å": {"Rh–Ga": 2.59, "Rh–Zn": 2.59}, "neighbours": {"Rh": "4 Zn at 2.59 Å, 4 Ga at 2.59 Å and 6 Rh at 2.99 Å", "Zn": "8 Rh at 2.59 Å and 6 Ga at 2.99 Å", "Ga": "8 Rh at 2.59 Å and 6 Zn at 2.99 Å"}, "lowest_mixture_of_other_formulas": [{"formula": "Rh3ZnGa2", "space_group": "P-3m1", "share_of_atoms": 0.5, "formation_energy_eV_per_atom": -0.719, "structure_is_by_analogy": true}, {"formula": "Rh3Zn2Ga", "space_group": "P-3m1", "share_of_atoms": 0.5, "formation_energy_eV_per_atom": -0.604, "structure_is_by_analogy": true}], "energy_above_that_mixture_meV_per_atom": -15}, "structure": {"cell": {"a": 5.975}, "sites": [["Rh", "8c", 0.25, 0.25, 0.25], ["Zn", "4a", 0, 0, 0], ["Ga", "4b", 0.5, 0.5, 0.5]], "relaxed_in": "r²SCAN", "before_relaxation": {"source": "a calculated one from the Open Quantum Materials Database", "space_group": "Fm-3m", "cell": {"a": 6.045}, "sites": [["Rh", "8c", 0.25, 0.25, 0.25], ["Zn", "4a", 0, 0, 0], ["Ga", "4b", 0.5, 0.5, 0.5]]}}, "notes_on_the_results": {"notes": ["No lower state came from starting with parallel spins."]}, "run_times": {"relaxation_and_ground_state": ["The learned potential PET-MAD, first guess at the structure, which DFT may not use (4 atoms): 10 s on 4 vCPUs (AMD EPYC).", "r²SCAN single point, 4 runs (4 atoms): from 6 s (6×6×6 k-mesh, spin-polarised) to 6 s (9×9×9 k-mesh, spin-polarised, light settings) on 4 vCPUs (AMD EPYC), summing to 24 s.", "r²SCAN relaxation, 2 runs (4 atoms): 7 s (9×9×9 k-mesh, 5 steps) and 13 s (16×16×16 k-mesh, 4 steps) on 4 vCPUs (AMD EPYC).", "r²SCAN single point with band energies (4 atoms, 9×9×9 k-mesh, bands at 145 k-points): 6 s on 4 vCPUs (AMD EPYC).", "Together these used 4.0 vCPU-minutes."]}}